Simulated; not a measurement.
{"formula": "Ag3NiF7", "space_group": "C2/m", "property": "band gap and magnetic moments under pressure", "method": {"name": "r²SCAN+U (U = 2.4 eV on Ni), from cells of slightly less and more volume with the shape and atoms relaxed, at 0 K", "program": "dft", "known_error": "In our tests of r²SCAN on nine mostly stiff crystals without moments, the gap's dE/d ln V was on average 1.0 eV from the measured one and its dE/dP 7 meV per GPa, though a soft crystal's error per GPa can be many times that, and those tests say nothing of a magnet's slopes."}, "notes": ["The remaining notes are on the crystal's structure and ground state.", "r²SCAN+U can choose the wrong magnetic order, or give one to a crystal that really has none."], "caution": "Some of these results are doubtful; see the notes after them.", "values": {"gap_slope_with_pressure_meV_per_GPa": null, "gap_slope_with_log_volume_eV": null, "least_direct_gap_slope_with_log_volume_eV": null, "log_moment_slope_with_log_volume": 0.08, "hydrostatic_bulk_modulus_GPa": 59.9}, "structure": {"cell": {"a": 7.875, "b": 6.911, "c": 6.232, "beta": 119.62}, "sites": [["Ag", "2a", 0, 0, 0], ["Ag", "4h", 0, 0.3045, 0.5], ["Ni", "2b", 0, 0.5, 0], ["F", "2c", 0, 0, 0.5], ["F", "4i", 0.2868, 0, 0.0803], ["F", "8j", 0.1112, 0.2891, 0.2467]], "relaxed_in": "r²SCAN+U (U = 2.4 eV on Ni)", "starting_structure": "a calculated one from the Alexandria database"}, "ground_state": {"method": "r²SCAN+U", "program": "dft", "energy_above_hull_meV_per_atom": 56, "band_gap_eV": 0.05, "magnetic_order": "antiferromagnetic"}, "notes_on_the_results": {"notes": ["With 1% less and more volume (steps of 0.01 in ln V), and the shape and atoms relaxed, in the same magnetic order, the pressure changes by +0.62 and −0.57 GPa, which is a bulk modulus of 59.9 GPa. Each 1% of volume changes a by 0.15%, b by 0.26% and c by 0.23%, and the angles too.", "The r²SCAN+U gap falls under 0.05 eV, which counts as none, when stretched, so no slope is given. From the squeezed cell to the stretched one, the conduction bands begin 0.062, 0.054 and 0.048 eV above the top of the valence bands.", "The integral of the spin density's size, which is 0.30 μB per atom, changes by −0.08% when squeezed and by +0.08% when stretched, so d ln m/d ln V is 0.08.", "Its elastic constants didn't settle whether the structure is mechanically stable, and these results are for it with its symmetry kept.", "The remaining notes are on the crystal's structure and ground state.", "The crystal has moments on Ag, which has no U, and in our tests on such compounds so narrow a gap in r²SCAN+U was typically a seventh of HSE06's."]}, "run_times": {"this_property": ["r²SCAN+U relaxation in a fixed cell, 7 runs (44 atoms, 168 k-points, spin-polarised): from 2.3 min (2 steps) to 5.2 min (4 steps) on 16 vCPUs (AMD EPYC), summing to 25 min.", "r²SCAN+U single point with band energies, 3 runs (44 atoms, 168 k-points, bands at 149 k-points, spin-polarised): 3.4 to 4.6 min each on 16 vCPUs (AMD EPYC), summing to 12 min.", "Together these used 9.8 vCPU-hours."]}}